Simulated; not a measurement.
{"material": "amorphous Si₅Se₉₅", "nominal_atomic_percent": {"Se": 95.0, "Si": 5.0}, "how_its_cells_were_made": "A learned potential (a NEP) cooled 6 melts of about 100 atoms (starting temperature 1200 K) at 0.7 K/ps, under 0.3 GPa, and another, PET-MAD, annealed them. VASP, in r²SCAN+rVV10 without spin, then relaxed each glass's atoms and volume at 0 K. The melts were cooled under a load, which was chosen to bring six trial glasses near their measured densities. So fast a quench leaves more disorder than a real glass has, and the composition may really crystallise or unmix.", "cell": "Number 6 of 6. One cell's values scatter about the glass's.", "atoms_in_the_cell": {"Se": 95, "Si": 5}, "structure": {"method": "A learned potential's quench, last relaxed in r²SCAN+rVV10 by our DFT code.", "cubic_cell_side_angstrom": 14.488, "positions_angstrom": {"Se": [[0.16, 6.67, 0.23], [11.51, 12.4, 0.77], [9.29, 4.41, 4.28], [3.41, 10.45, 5.59], [12.41, 5.81, 5.42], [0.2, 13.32, 9.44], [10.32, 7.78, 7.38], [3.96, 5.62, 8.45], [14.44, 2.77, 5.45], [4.19, 2.55, 0.44], [3.31, 4.67, 11.99], [8.31, 5.74, 12.81], [6.56, 11.83, 10.75], [4.35, 2.63, 12.56], [11.54, 1.46, 0.15], [5.67, 2.29, 9.27], [13.02, 6.51, 13.09], [0.84, 13.55, 3.14], [5.07, 6.09, 0.9], [5.66, 5.75, 4.92], [11.16, 2.42, 6.92], [7.23, 2.87, 10.92], [1.78, 14.43, 12.36], [5.88, 13.65, 12.06], [12.15, 1.5, 10.9], [6.52, 14.39, 2.35], [10.98, 3.42, 10.1], [9.0, 9.57, 0.29], [4.97, 0.88, 5.02], [5.12, 13.13, 7.65], [5.72, 4.19, 7.85], [7.65, 10.29, 7.35], [11.2, 5.35, 14.19], [6.89, 2.13, 5.25], [1.02, 4.23, 11.65], [2.68, 9.96, 11.96], [12.9, 2.34, 12.94], [14.33, 9.96, 7.95], [11.24, 4.01, 2.97], [12.69, 12.67, 6.36], [5.93, 3.84, 1.24], [0.23, 10.17, 0.94], [1.46, 11.49, 8.72], [13.4, 9.18, 9.93], [9.48, 5.59, 7.88], [8.14, 13.74, 0.78], [4.36, 12.79, 13.6], [8.05, 0.97, 13.61], [6.45, 7.74, 3.89], [2.47, 8.32, 10.34], [3.37, 2.55, 4.14], [12.42, 14.17, 4.58], [11.31, 8.92, 0.76], [0.64, 10.26, 3.34], [8.42, 10.51, 2.35], [9.82, 7.5, 11.98], [11.18, 11.75, 9.94], [14.38, 13.02, 11.73], [6.45, 8.53, 11.64], [12.56, 7.14, 7.39], [8.48, 8.49, 10.36], [1.24, 4.57, 0.41], [0.33, 7.37, 10.57], [9.44, 2.55, 0.17], [2.39, 5.45, 6.69], [9.4, 8.85, 3.73], [9.0, 2.53, 9.28], [10.62, 1.12, 4.98], [1.44, 0.74, 0.0], [3.82, 8.5, 13.52], [0.53, 8.01, 3.89], [2.66, 1.58, 7.79], [10.05, 11.18, 11.9], [5.75, 11.36, 0.5], [0.56, 1.94, 8.84], [1.86, 13.82, 5.26], [10.71, 13.09, 13.2], [7.84, 1.76, 3.06], [2.74, 7.23, 3.38], [11.16, 10.88, 6.14], [11.23, 6.2, 1.88], [5.28, 11.23, 4.39], [6.44, 6.17, 11.5], [11.55, 9.59, 2.98], [0.48, 4.22, 9.35], [13.89, 12.3, 0.54], [4.18, 8.62, 6.82], [0.88, 4.24, 3.86], [14.37, 3.36, 1.88], [2.6, 13.75, 1.55], [4.73, 11.53, 9.34], [7.02, 7.01, 1.71], [4.03, 9.82, 0.93], [9.78, 13.26, 8.74], [8.2, 13.18, 5.43]], "Si": [[3.69, 6.84, 5.43], [6.46, 11.93, 6.23], [9.27, 11.88, 6.99], [10.61, 4.55, 6.15], [1.92, 1.61, 5.6]]}}, "density": {"method": "The volume that VASP's r²SCAN+rVV10 gave after the learned potential's quench.", "known_error": "It was about 4% under the measured density in 32 chalcogenide glasses and films.", "g_per_cm3": 4.17}, "thermal_conductivity": {"method": "Calculated by the harmonic theory of Allen and Feldman, in r²SCAN+rVV10 without spin, by our plane-wave PAW DFT code. That relaxed the cell's atoms again at its volume, to 0.003 eV/Å, and found its force constants by perturbation theory, at 300 eV and Γ. They were interpolated to 4×4×4 wavevectors, with the long-ranged forces of the Born charges. A mode's diffusivity sums its couplings to the others by the heat flux, and we gave that sum's delta function a Gaussian's standard deviation of 0.37 meV, which is four spacings of the lower half of the modes. The modes have Bose–Einstein statistics, and the structure is frozen at every temperature. Anharmonicity, the long free paths of sound waves, any electrons' heat and a film's interfaces are left out.", "known_error": "It usually reads low, and it failed its check on changes. For about 35 chalcogenide glasses and films at room temperature, it gave a median of about 0.75 of the measured value, and 0.6 to 1.15 for eight in ten. Most bulk selenides read about 0.7, as did Ge₂Sb₂Te₅, the best-measured film, while one laboratory's films and two Te-rich glasses mostly read high. It followed the changes among bulk Ge–Ga–Se glasses, but among like tellurides it did worse than assuming none. Other temperatures are unchecked, and many such glasses soften or crystallise below 600 K.", "at_300_k_w_per_m_k": 0.136, "along_x_y_and_z_at_300_k_w_per_m_k": [0.133, 0.131, 0.145], "by_temperature_w_per_m_k": {"100 K": 0.127, "150 K": 0.132, "200 K": 0.134, "250 K": 0.136, "300 K": 0.136, "400 K": 0.137, "500 K": 0.137, "600 K": 0.137}}, "dielectric_response": {"method": "Perturbation theory in r²SCAN+rVV10 by our DFT code, on one shifted k-point, with the ions' part from the harmonic modes at Γ. One soft mode can dominate that part in a cell.", "known_error": "These weren't checked against measurements, and defect levels in a quenched cell's gap can inflate them. In 99 chalcogenide cells the electronic constant was a median 6% above that of a method in VASP, and the static one 9%.", "electronic_dielectric_constant": 7.22, "static_dielectric_constant": 8.74, "mean_born_charges_e": {"Se": -0.13, "Si": 2.46}}, "run_times": ["r²SCAN+rVV10 relaxation, perturbation theory with a field and Allen–Feldman sums in our DFT code (100 atoms): 1,173 s on 16 vCPUs (AMD EPYC)."]}